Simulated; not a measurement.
{"formula": "Cd3Al2Si3O12", "space_group": "Ia-3d", "property": "elastic stiffness", "method": {"name": "r²SCAN, from the stresses under strains of about 1% with the atoms relaxed, at 0 K", "program": "dft", "known_error": "In our tests of r²SCAN on semiconductors and insulators without moments, the bulk modulus was typically 6% from the measured one (167 crystals), and the shear modulus 4%, mostly too high (57)."}, "notes": ["The constants are the independent ones, in Voigt's notation.", "The first three moduli are a polycrystal's, as Hill's means of Reuss's and Voigt's bounds, and they give the sound speeds and the Debye temperature. The hydrostatic bulk modulus is a single crystal's, in the limit of zero pressure. The minimum conductivity is Cahill's estimate of what vibrations alone would carry in the same solid fully disordered, at high temperature, and isn't the crystal's.", "An elastically stable crystal can still have unstable vibrations.", "The remaining notes are on the crystal's structure and ground state.", "The gap in r²SCAN is typically 20 to 30% too narrow, by our tests."], "values": {"bulk_modulus_GPa": 181, "shear_modulus_GPa": 92.7, "young_modulus_GPa": 238, "poisson_ratio": 0.28, "elastically_stable": true, "elastic_constants_GPa": {"C11": 314, "C12": 114, "C44": 88.3}, "density_g_per_cm3": 5.36, "hydrostatic_bulk_modulus_GPa": 181, "bulk_modulus_bounds_GPa": [181, 181], "shear_modulus_bounds_GPa": [92.6, 92.9], "universal_anisotropy_index": 0.02, "bulk_over_shear_modulus": 1.95, "young_moduli_along_x_y_z_GPa": [253, 253, 253], "linear_compressibilities_along_x_y_z_per_TPa": [1.84, 1.84, 1.84], "longitudinal_sound_speed_km_per_s": 7.53, "transverse_sound_speed_km_per_s": 4.16, "mean_sound_speed_km_per_s": 4.63, "debye_temperature_K": 633, "minimum_lattice_thermal_conductivity_W_per_m_K": 1.9}, "structure": {"cell": {"a": 11.824}, "sites": [["Cd", "24c", 0.125, 0, 0.25], ["Al", "16a", 0, 0, 0], ["Si", "24d", 0.375, 0, 0.25], ["O", "96h", 0.0379, 0.0446, 0.651]], "relaxed_in": "r²SCAN", "starting_structure": "a calculated one from the Materials Project"}, "ground_state": {"method": "r²SCAN", "program": "dft", "energy_above_hull_meV_per_atom": 0, "magnetic_order": "none"}, "run_times": {"this_property": ["r²SCAN relaxation in a fixed cell for the elastic constants, 3 runs (80 atoms, 3×3×3 k-mesh): from 12 s (1 step) to 74 s (5 steps) on 16 vCPUs (Intel Xeon), summing to 2.4 min."]}}